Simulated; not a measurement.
{"step": "CH2NH2* → CHNH2* + H*", "face": "Al₃Sc(111)", "about": "Part of a network of reactions for the thermal atomic layer deposition of Al3Sc on itself. The slab was cut from the crystal at rev-vdW-DF2's lattice (a = 4.094 Å), and is 7.3 Å thick, with its lowest 50% of atoms held and Al and Sc outermost. In rev-vdW-DF2 it had the lowest surface energy of 9 endings of 5 low-index faces that aren't polar, each in its smallest cell, at chemical potentials midway between those of the film's equilibria with its two neighbouring solids. In rev-vdW-DF2's tests of this slab with Cl, CO and an adatom, a finer k-mesh than the energies' moved an energy of adsorption by up to 0.03 eV (2.3%), a wider cell (where the site was the same) by 0.04 eV (2.8%), and more held layers by 0.11 eV (7.6%), where the percentages are of those energies' mean size.", "method": "Plane-wave PAW DFT in our DFT code. rev-vdW-DF2 made the structures and vibrations, from starts that learned potentials proposed, and r²SCAN+rVV10, optB88-vdW and RPBE are single points on those structures. optB88-vdW is close kin to rev-vdW-DF2, so their agreement shows little, and RPBE has no dispersion, so it binds large fragments too weakly. A star marks what is adsorbed. Each fragment is alone in its cell on a clean face, where a film that grows is crowded and rough. Energies are electronic, with no zero-point energy unless they say so. The slab is Al48Sc16, with its lowest 32 atoms held, in a cell of 1.16 nm² by 22.5 Å, with a dipole correction. Its k-mesh is 2×2 shifted for structures and 3×3 shifted for energies, which are extrapolated from a Gaussian smearing of 0.2 eV. Each energy had a search for lower electronic states. rev-vdW-DF2's also tested for a magnet, and the other methods have spin only where it found one. Wavenumbers are with the slab held still, so by the reduced mass the stretch of a bond to one of its atoms is too low, by up to about half where that atom is much the lighter. Reactants and products are each at their lowest found, and apart, from runs that aren't among those timed here. Atoms count as bonded within 1.22 times the sum of their covalent radii plus 0.1 Å, and hollows of different stacking aren't told apart.", "search": "The learned potential PET-MAD began 18 scans and 40 guesses with the bonds half made, and refined the lowest, which it also tried at 24 other places. Another learned potential climbed from 32 copies of the lowest tops. DFT tried 3 of the lowest paths, and a lower one may exist. Moves between sites and conformers are taken to be faster than the step. One calculator jumped between all these structures, which is the likely cause of any warning on its trajectory's energy.", "known_errors": ["Against 15 barriers of small molecules on Ru, Rh, Ir and NiAl, derived from measurements (three are those of functionals that match molecular beams, one of them RPBE), the mean absolute error was 0.41 eV (46% of the mean size) in rev-vdW-DF2, 0.50 (55%) in r²SCAN+rVV10, 0.35 (39%) in optB88-vdW and 0.16 (18%) in RPBE. On average rev-vdW-DF2 put the 7 from the gas 0.56 eV (77%) too low, the 5 splittings on the surface 0.29 eV (31%) too low and the 3 recombinations 0.28 eV (22%) too high. In rev-vdW-DF2, 29 differences between them of over 0.2 eV (0.87 on average) were 58% off, and 86% had the right sign. So rev-vdW-DF2 missed our pass mark (0.2 eV and 25%, with differences under 50% off and 85% right in sign). RPBE met it. Trends between faces are barely tested. No measured case had a halogen, a precursor or a large ligand, or was on Mo or a silicide.", "A random 162 steps were searched again on PET-MAD alone, about three times as hard and from another seed. In rev-vdW-DF2 its top was over 0.1 eV lower (about 14% of a typical barrier) in 24, and that much higher in 11. Only 10 of the lower ones were converged saddles that lead to the products, and those were at most 0.5 eV lower.", "As a test of the program alone, VASP made r²SCAN+rVV10 single points on the same structures for 1099 steps of smaller fragments without spin. Its barriers differed from our DFT code's by a mean 0.004 eV (0.6% of their mean size), and by at most 0.03."], "outcome": "The top is a saddle that was converged on DFT's forces, with a negative curvature along its mode. DFT relaxations from its two sides gave the structures before and after it. Those could stop at 0.05 eV/Å, so either may be a shelf and no true minimum.", "top_above_the_reactants_eV": {"rev-vdW-DF2": 1.11, "r²SCAN+rVV10": 1.17, "optB88-vdW": 1.15, "RPBE": 1.23, "range": "0.12 eV, 10% of their mean size (0.06 eV without RPBE)"}, "reaction_energy_eV": {"rev-vdW-DF2": -0.21, "r²SCAN+rVV10": -0.27, "optB88-vdW": -0.22, "RPBE": -0.07, "range": "0.20 eV, 104% of their mean size (0.06 eV without RPBE)", "signs": "agree"}, "rates": {"about": "By transition-state theory, at kT/h over the highest in free energy of the top and the two sides, with no tunnelling, diffusion or count of equivalent paths. Where two fragments meet, a constant is per site, and is to be multiplied by both coverages. The adsorbate's atoms vibrate harmonically on a rigid slab, with imaginary modes and those under 50 cm⁻¹ raised to that, which understates the entropy of what is loosely bound.", "°C": [200, 300, 400], "forward": {"rev-vdW-DF2_zero_point_change_to_the_top_eV": -0.17, "rev-vdW-DF2_prefactor_over_the_top_at_300_°C_per_s": "4.0e+12", "log10_rate_constant_per_s": {"rev-vdW-DF2": [2.5, 4.3, 5.6], "r²SCAN+rVV10": [1.8, 3.8, 5.1], "optB88-vdW": [2.1, 4.0, 5.3], "RPBE": [1.2, 3.2, 4.6], "range": [1.3, 1.1, 1.0], "range_without_RPBE": [0.7, 0.5, 0.5]}}, "backward": {"rev-vdW-DF2_zero_point_change_to_the_top_eV": -0.02, "rev-vdW-DF2_prefactor_over_the_top_at_300_°C_per_s": "1.7e+13", "log10_rate_constant_per_s": {"rev-vdW-DF2": [-0.8, 1.7, 3.5], "r²SCAN+rVV10": [-2.0, 0.7, 2.6], "optB88-vdW": [-1.3, 1.3, 3.1], "RPBE": [-0.5, 1.9, 3.6], "range": [1.5, 1.2, 1.0], "range_without_RPBE": [1.2, 1.0, 0.9]}}}, "in_rev-vdW-DF2": {"apart": {"CH2NH2*": "C to 1 Al and 1 Sc; N to 1 Sc", "CHNH2*": "C to 2 Al and 1 Sc; N to 1 Sc", "H*": "H to 2 Al and 1 Sc"}, "along_the_path": {"before": {"eV_against_the_top_on_the_structures_mesh": -1.12, "parting_C1–H3_Å": 1.1, "bonded": "C to 1 Al and 1 Sc; N to 1 Sc"}, "top": {"eV_against_the_top_on_the_structures_mesh": 0.0, "parting_C1–H3_Å": 1.65, "bonded": "C to 1 Al and 1 Sc; H to 1 Al and 1 Sc; N to 1 Sc"}, "after": {"eV_against_the_top_on_the_structures_mesh": -1.24, "parting_C1–H3_Å": 3.34, "bonded": "C to 2 Al and 1 Sc; H to 2 Al and 1 Sc; N to 1 Sc"}}, "at_the_top": {"bonds_to_the_slab_Å": {"C1–Al(s)": [2.08], "C1–Sc(s)": [2.32], "H3–Al(s)": [1.87], "H3–Sc(s)": [1.99], "N4–Sc(s)": [2.33]}, "own_bonds_Å": {"C1–H2": 1.1, "C1–N4": 1.44, "N4–H5": 1.02, "N4–H6": 1.02}, "bader_charge_e": -1.35, "bader_charges_e": {"C1": -0.5, "H2": 0.04, "H3": -0.53, "N4": -1.1, "H5": 0.37, "H6": 0.38}, "work_function_eV": {"clean": 4.43, "with_it": 3.82}, "d_band_centre_of_the_bonded_atoms_when_clean_eV": 1.95, "largest_move_of_a_slab_atom_Å": 0.26, "wavenumbers_cm-1": "1074i 116 182 249 330 436 481 718 764 1040 1047 1134 1207 1294 1559 2970 3348 3436", "structure_Å": "C1 0.00 0.00 1.52; H2 -0.89 -0.02 2.16; H3 -0.30 -1.53 0.99; N4 1.24 -0.36 2.16; H5 1.17 -1.01 2.94; H6 1.86 0.42 2.38; Sc(s) 1.32 -1.06 -0.06; Al(s) -0.07 1.49 0.07; Al(s) -1.66 -1.16 -0.24"}}, "run_times": ["a search for a fragment's poses with the learned potential PET-MAD (70 atoms): 168 s on 16 vCPUs (AMD EPYC).", "a search for a step's saddles with the learned potential PET-MAD (70 atoms): 951 s on 16 vCPUs (AMD EPYC).", "rev-vdW-DF2 search for a saddle and its ends in our DFT code, with the learned potential PET-MAD choosing the steps (70 atoms): 571 s on 16 vCPUs (AMD EPYC).", "rev-vdW-DF2 relaxation of a slab in our DFT code (64 atoms): 17 s on 16 vCPUs (AMD EPYC).", "rev-vdW-DF2 single point on a slab in our DFT code, with a search for lower electronic states, 3 runs (64 to 70 atoms): 12 to 184 s each on 16 vCPUs (AMD EPYC).", "r²SCAN+rVV10 single point on a slab in our DFT code, with a search for lower electronic states, 2 runs (64 to 70 atoms): 69 to 106 s each on 16 vCPUs (AMD EPYC).", "optB88-vdW single point on a slab in our DFT code, with a search for lower electronic states, 2 runs (64 to 70 atoms): 29 to 31 s each on 16 vCPUs (AMD EPYC).", "RPBE single point on a slab in our DFT code, with a search for lower electronic states, 2 runs (64 to 70 atoms): 25 to 34 s each on 16 vCPUs (AMD EPYC).", "searches for saddles and their ends with a learned potential, and not DFT (70 atoms): 25 s on one shared H100.", "rev-vdW-DF2 force constants of an adsorbate by finite differences in our DFT code (70 atoms): 411 s on 16 vCPUs (Intel Xeon)."]}